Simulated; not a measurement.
{"formula": "Tl3UI7", "space_group": "P1", "property": "Bader charges", "method": {"name": "r²SCAN+U (U = 1 eV on uranium), with Bader's analysis of the density", "program": "our DFT code", "known_error": "In our tests on over 100 crystals, our DFT code's and VASP's mean charges of an element differed by 0.01 e in the median, and by about 0.3 e at most, in perchlorates, where our DFT code's match a calculation with all the electrons."}, "notes": ["A Bader charge is not an oxidation state: in a salt it's usually smaller, and in an alloy it also counts how the atoms share the space.", "Our own script averages the atoms' charges, and gives any maximum of the density on a bond between two like atoms of a non-metal or metalloid to those atoms.", "The values leave out spin–orbit coupling.", "The remaining notes are on the crystal's structure and ground state.", "The ground state's moments on uranium are the spins alone, without the orbital moments that spin–orbit coupling brings. The real moments on uranium, and their order, may be quite different, or they may vanish.", "An order of f orbitals can distort a crystal far more here than it really does.", "In our tests on UO₂, CeO₂ and CeF₃, the gap in r²SCAN+U was about 1 to 3 eV too narrow (against the measured gaps in Chen and Kaltsoyannis, J. Phys. Chem. C 126, 11426, 2022; Lukens et al., Chemical Science, 2023; and Itoh et al., Journal of Luminescence, 2009).", "With spin–orbit coupling a gap in r²SCAN+U is usually too narrow, so it needn't be nearer the real one than the gap without.", "r²SCAN+U can choose the wrong magnetic order, or give one to a crystal that really has none."], "caution": "The crystal's structure or ground state is in some doubt; see the notes after the results.", "structure": {"cell": {"a": 8.146, "b": 8.232, "c": 9.168, "alpha": 65.8, "beta": 70.04, "gamma": 80.93}, "sites": [["Tl", "1a", 0, 0, 0], ["Tl", "1a", 0.2433, 0.7187, 0.5144], ["Tl", "1a", 0.5459, 0.434, 0.9871], ["U", "1a", 0.6723, 0.1287, 0.561], ["I", "1a", 0.0454, 0.1342, 0.3107], ["I", "1a", 0.3529, 0.2825, 0.7894], ["I", "1a", 0.3634, 0.8278, 0.7751], ["I", "1a", 0.5937, 0.02, 0.3038], ["I", "1a", 0.6309, 0.5002, 0.3104], ["I", "1a", 0.8353, 0.8008, 0.7889], ["I", "1a", 0.8669, 0.324, 0.6812]], "relaxed_in": "r²SCAN+U (U = 1 eV on uranium)", "starting_structure": "a calculated one from the Alexandria database"}, "values": {"mean_charges_e": {"Tl": 0.64, "U": 2.05, "I": -0.57}, "mean_basin_volumes_Å3": {"Tl": 35.2, "U": 22.6, "I": 49.5}}, "ground_state": {"method": "r²SCAN+U", "program": "our DFT code", "energy_above_hull_meV_per_atom": 67, "magnetic_order": "ferromagnetic", "kind_of_order_is_decided_in_this_method": false}, "notes_on_the_results": {"notes": ["The basins leave out 10% of the cell, where the density is under 0.001 electrons per bohr³.", "The remaining notes are on the crystal's structure and ground state.", "The crystal's relaxation began in space group Cm with 11 atoms in the primitive cell, and didn't keep that symmetry.", "The magnetic order is undecided, since the lowest states are too close to rank with confidence. The spins lie 8.1 Å or more apart and hardly couple, so they would be paramagnetic at all but the lowest temperatures."]}, "run_times": {"this_property": ["Our DFT code, r²SCAN+U single point with Bader charges (11 atoms, 96 k-points, spin-polarised): 1.8 min on 16 vCPUs (AMD EPYC)."]}}